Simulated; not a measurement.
{"title": "SiCl₂ leaving (*Si)₂SiCl₂, on Si(111), with one Cl on each top Si atom (after 1 Cl₂)", "sort": "desorption of a product", "process": "chemical etching, by neutral molecules or atoms in a vacuum, with no ions, light or solvent", "equation": "(*Si)₂SiCl₂ → the surface without it + SiCl₂(g)", "notation": "A star marks an atom that is bound to the rest of the solid, a dot a dangling bond, and (g) one molecule or atom in the gas.", "surface": "Si(111), with one Cl on each top Si atom. The surface had already been through (*Si)₃SiCl + Cl₂(g) → (*Si)₂SiCl₂ + *SiCl. Each earlier step gave the lowest such product that a search found, whatever its barrier. Cl74 also leans on Si46, at 2.6 Å, which the site's formula leaves out.", "series": [{"series": "A surface atom desorbs with its end groups (the atom's end groups: Cl₂; the atom's bonds to the solid: 2; the earlier steps: 1 × Cl₂; what leaves with it: Cl₂)", "what_changes": "the surface and its site", "here": "Si(111), with one Cl on each top Si atom; site 1; (*Si)₂SiCl₂"}, {"series": "A surface atom desorbs with its end groups (the surface: Si(111), with one X on each top Si atom; the site: 1; the atom's end groups: X₂; the atom's bonds to the solid: 2; the earlier steps: 1 × X₂; what leaves with it: X₂)", "what_changes": "the halogen X", "here": "Cl"}], "method": {"slab": "The slab was cut from the bulk crystal, with 3 bilayers and an H-capped back. The lowest bilayer and its H are held. For this record DFT relaxed all but the 27 held atoms of the slab's 74 (Si₅₄H₉Cl₁₁), in a periodic cell of 11.53 by 11.53 Å at 120° (1.15 nm²) that is 27.5 Å high.", "dft": "Plane-wave PAW DFT, with a cutoff of 510 eV (around which the plane waves fade out), a 2×2 mesh of k-points shifted from Γ by 0.5 and 0.5 of a step, Gaussian smearing of 0.01 eV and a dipole correction. Each gas is one molecule in a box, at the same cutoff. Structures were converged on r²SCAN+rVV10's own forces, to 0.03 eV/Å unless a doubt says otherwise, by our optimiser, in which a learned potential only chooses the next point. Each energy is then a single point with a search for lower electronic states, magnetic ones included. The values in HSE06-D3(BJ), rev-vdW-DF2 and RPBE are such single points on r²SCAN+rVV10's structures, and not those methods' own minima or saddles. RPBE has no dispersion term, so can put a state that dispersion binds, as it does a large adsorbed molecule, far too high.", "search": "Paths were searched with the potential PET-MAD (PET-MAD-S 1.6, learned from r²SCAN without spin), with D3(BJ) added. From 2 choices of reacting atoms it relaxed 95 poses with the bonds half made, tried to climb from 2 of them to saddles, and drove the bonds from 10 other starts, and found 11 paths, repeats included. The choices were of these sorts: directly; with its two neighbours drawn together. 6 of the lowest paths were then tried in DFT. The record gives the lowest, preferring those without side reactions. Each saddle has a negative curvature in DFT, and was followed down on both sides. A lower path, or another reaction altogether, may exist. Beside those counts, a second search from 22 new starts, with another learned potential, offered DFT two further paths. The lowest product was also sought by a second search, from new starts.", "zero_point_terms": "They are harmonic, from the vibrations of 12 atoms at and around the reacting bonds, with all the others held."}, "known_errors": ["Against seven measured activation energies of eliminations from silanes, halodisilanes and germanes in the gas, r²SCAN+rVV10 with zero-point terms was off by 0.18 eV on average (8%), and missed our mark on the changes between like reactions (0.28 eV off, or about 100% of their mean size). On those molecules ωB97M-V (7%) and CCSD(T) (5%) met our marks. Taking SiF₂, SiCl₂, GeCl₂ or GeBr₂ out of a whole dimer on a perfect (100) terrace needed about twice the energy that their measured desorption temperatures imply (2.1 eV or 93% more, for an assumed prefactor of 10¹⁴ per second), which missed our mark, so a real face probably loses them by another route.", "In a random 44 steps with a whole barrier, a harder search from another seed moved that by a mean 0.04 eV (3%), and lowered no highest saddle by over 0.05 eV, but in two it found only a barrier 0.3 or 0.5 eV (5 or 48%) higher. Of eight with a partial or stray path, it lowered one by 1.05 eV (75% of those barriers' mean). Of 11 with no barrier, it gave a saddle in one. ", "Energies are electronic ones, extrapolated to no smearing, with no zero-point, thermal or entropy terms and no spin–orbit coupling. They hold for this slab and coverage, and the slab's size wasn't varied for this case.", "A surface that earlier steps prepared may not be in its lowest form. "], "doubts": ["Some of these results are doubtful; see the notes after them."], "reacting_bonds": {"mechanism_searched": "The reacting Si atom and its Cl₂ are drawn away from every atom that holds them.", "site_and_mechanism": "with its two neighbours drawn together", "bonds_to_break": ["Si46–Si43", "Si46–Si45"], "pairs_that_the_search_drew_together": ["Si43–Si45"]}, "outcome": "One saddle was found on the path.", "values": [{"quantity": "barrier", "definition": "The energy of the saddle less that of the surface before the step.", "eV": {"r²SCAN+rVV10": 1.02, "HSE06-D3(BJ)": 1.24, "rev-vdW-DF2": 0.78, "RPBE": 0.52}, "agreement": "The slab's 3 methods with dispersion span 0.46 eV, or 45% of r²SCAN+rVV10's value.", "zero_point_term_to_add_eV": {"r²SCAN+rVV10": -0.07}}, {"quantity": "reverse barrier", "definition": "The energy of the saddle less that of the path's end.", "eV": {"r²SCAN+rVV10": 0.67, "HSE06-D3(BJ)": 0.63, "rev-vdW-DF2": 0.75, "RPBE": 1.53}, "agreement": "The slab's 3 methods with dispersion span 0.12 eV, or 18% of r²SCAN+rVV10's value.", "zero_point_term_to_add_eV": {"r²SCAN+rVV10": 0.02}}, {"quantity": "reaction energy", "definition": "The energy of the products apart less that of the surface before the step. It's negative where the step releases energy. The surface after is the lowest of 4 relaxed forms.", "eV": {"r²SCAN+rVV10": 0.47, "HSE06-D3(BJ)": 0.81, "rev-vdW-DF2": 0.12, "RPBE": -1.41}, "agreement": "The slab's 3 methods with dispersion agree on the sign, and span 0.69 eV, or 147% of r²SCAN+rVV10's value. RPBE, without dispersion, has the opposite sign to r²SCAN+rVV10.", "zero_point_term_to_add_eV": {"r²SCAN+rVV10": -0.11}}, {"quantity": "reaction energy before anything leaves", "definition": "The energy of the path's end less that of the surface before the step.", "eV": {"r²SCAN+rVV10": 0.35, "HSE06-D3(BJ)": 0.61, "rev-vdW-DF2": 0.02, "RPBE": -1.01}, "agreement": "The slab's 3 methods with dispersion agree on the sign, and span 0.59 eV, or 169% of r²SCAN+rVV10's value. RPBE, without dispersion, has the opposite sign to r²SCAN+rVV10.", "zero_point_term_to_add_eV": {"r²SCAN+rVV10": -0.09}}, {"quantity": "desorption energy of what leaves", "definition": "The energy of the products apart less that of the path's end. It includes the surface's relaxation afterwards, and no barrier to it was searched for.", "eV": {"r²SCAN+rVV10": 0.12, "HSE06-D3(BJ)": 0.2, "rev-vdW-DF2": 0.1, "RPBE": -0.4}, "agreement": "The slab's 3 methods with dispersion agree on the sign, and span 0.10 eV, or 83% of r²SCAN+rVV10's value. RPBE, without dispersion, has the opposite sign to r²SCAN+rVV10.", "zero_point_term_to_add_eV": {"r²SCAN+rVV10": -0.02}}], "notes": ["A separate search over sites and conformers found no product of this equation alone that lies more than 0.05 eV below this path's.", "HSE06-D3(BJ)'s values are less sure, since the program warned of the saddle (dispersion reference change)."], "states": {"about": "All of these are r²SCAN+rVV10's, unless a key names another method. An atom's number is its place in the cell, and a bonded neighbour is any atom within about 1.3 times the sum of the covalent radii, which at a saddle can be a mere contact. Energies count from the surface before the step, with any arriving gas far away. An imaginary wavenumber is from DFT's curvature along a direction that the optimiser's model gave, so its size is a lower limit. Bader's charges are left out where their basins were doubtful, and on a slab with covalent bonds between like atoms, where their signs can mislead. Löwdin's are on another scale, and are too positive by the electrons that their orbitals miss, as their mean shows. Atoms' moments are Hirshfeld's. A slab's gap and edges are those of the whole thin slab at its k-points, surface states and underside included, so they aren't the material's own. Those points omit Γ, so they can overstate even the slab's gap, and serve only to compare states. Where a molecule has no bound empty level, its LUMO is a state of its box. The dipole is the whole cell's, and is positive where its positive end is on top.", "in_order": [{"state": "the surface before the step", "is": "a minimum", "energy_eV": 0.0, "lengths_Å": {"Si46–Si43": 2.42, "Si46–Si45": 2.42, "Si43–Si45": 3.83}, "bonded_neighbours_Å": {"Si43": "Si52 2.30, Si47 2.35, Si46 2.42, Si28 2.47", "Si45": "Si54 2.30, Si48 2.35, Si46 2.42, Si30 2.47", "Si46": "Cl64 2.05, Cl73 2.06, Cl74 2.61, Si45 2.42, Si43 2.42"}, "loewdin_charges_e": {"Si43": -0.02, "Si45": -0.02, "Si46": 0.63, "mean of all atoms": 0.05}, "gap_eV": {"r²SCAN+rVV10": 1.47, "HSE06-D3(BJ)": 1.9}, "band_edges_from_the_vacuum_eV": {"r²SCAN+rVV10": {"highest_filled": -6.08, "lowest_empty": -4.61}, "HSE06-D3(BJ)": {"highest_filled": -6.4, "lowest_empty": -4.51}}, "dipole_e_Å": -0.67}, {"state": "the path's start", "is": "a minimum", "energy_eV": 0.0, "lengths_Å": {"Si46–Si43": 2.42, "Si46–Si45": 2.42, "Si43–Si45": 3.83}}, {"state": "the saddle", "is": "a saddle", "energy_eV": 1.02, "lengths_Å": {"Si46–Si43": 3.06, "Si46–Si45": 3.5, "Si43–Si45": 4.03}, "imaginary_wavenumber_per_cm": 99, "bonded_neighbours_Å": {"Si43": "Si52 2.30, Si47 2.31, Si28 2.42", "Si45": "Si48 2.31, Si54 2.31, Si30 2.36, Cl74 2.37", "Si46": "Cl73 2.08, Cl64 2.09"}, "loewdin_charges_e": {"Si43": -0.02, "Si45": 0.09, "Si46": 0.52, "mean of all atoms": 0.05}, "moments_muB": {"cell": 1.0, "Si43": 0.31, "Si46": 0.14}, "gap_eV": {"r²SCAN+rVV10": 0.0, "HSE06-D3(BJ)": 0.0}, "dipole_e_Å": -0.73}, {"state": "the path's end", "is": "a minimum", "energy_eV": 0.35, "lengths_Å": {"Si46–Si43": 4.78, "Si46–Si45": 5.44, "Si43–Si45": 3.88}, "bonded_neighbours_Å": {"Si43": "Si28 2.31, Si52 2.31, Si47 2.31", "Si45": "Si48 2.33, Si30 2.35, Si54 2.36, Cl74 2.36", "Si46": "Cl64 2.08, Cl73 2.09"}, "loewdin_charges_e": {"Si43": -0.22, "Si45": 0.21, "Si46": 0.55, "mean of all atoms": 0.05}, "gap_eV": {"r²SCAN+rVV10": 0.45, "HSE06-D3(BJ)": 0.71}, "dipole_e_Å": -0.84, "other_bonds_since_the_reactants": "Si46–Cl74 parted"}, {"state": "the surface after the step", "is": "a minimum", "lengths_Å": {"Si43–Si45": 3.12}, "bonded_neighbours_Å": {"Si43": "Si52 2.33, Si28 2.33, Si47 2.47", "Si45": "Si54 2.33, Si30 2.33, Si48 2.47"}, "loewdin_charges_e": {"Si43": 0.01, "Si45": 0.01, "mean of all atoms": 0.05}, "gap_eV": {"r²SCAN+rVV10": 0.89, "HSE06-D3(BJ)": 1.27}, "band_edges_from_the_vacuum_eV": {"r²SCAN+rVV10": {"highest_filled": -6.05, "lowest_empty": -5.16}, "HSE06-D3(BJ)": {"highest_filled": -6.36, "lowest_empty": -5.09}}, "dipole_e_Å": -0.68}, {"state": "the leaving gas", "is": "a molecule of SiCl₂", "bonded_neighbours_Å": {"Si46": "Cl73 2.08, Cl64 2.08"}, "loewdin_charges_e": {"Si46": 0.6, "mean of all atoms": 0.06}, "homo_lumo_gap_eV": {"r²SCAN+rVV10": 3.3, "HSE06-D3(BJ)": 4.12}}]}, "structures": {"about": "Positions in Å of the reacting groups and the atoms that hold them, with the vacuum along +z. The minima and saddles are r²SCAN+rVV10's. The slab is periodic in its plane, so two bonded atoms may be printed a cell apart.", "the path's start": "Si28 1.91 5.51 11.56; Si30 3.80 2.23 11.56; Si43 1.70 5.41 14.01; Si45 3.62 2.09 14.02; Si46 3.05 3.98 15.42; Si47 1.82 7.68 14.63; Si48 5.64 1.06 14.63; Si52 -0.28 4.38 14.57; Si54 1.73 0.90 14.58; Cl64 2.16 3.47 17.20; Cl73 4.67 4.91 16.28; Cl74 4.32 4.71 13.26", "the saddle": "Si28 1.94 5.53 11.59; Si30 3.83 2.17 11.40; Si43 1.83 5.51 14.01; Si45 3.76 1.98 13.75; Si46 2.82 3.98 16.46; Si47 1.85 7.75 14.60; Si48 5.73 1.09 14.58; Si52 -0.15 4.46 14.50; Si54 1.79 1.07 14.55; Cl64 2.15 3.80 18.43; Cl73 4.57 5.02 16.90; Cl74 4.38 4.27 13.81", "the path's end": "Si28 1.88 5.57 11.44; Si30 3.85 2.25 11.41; Si43 2.05 5.46 13.73; Si45 3.95 2.08 13.76; Si46 3.32 4.98 18.31; Si47 1.95 7.65 14.49; Si48 5.86 1.02 14.55; Si52 0.11 4.47 14.49; Si54 1.94 1.14 14.56; Cl64 1.77 5.38 19.65; Cl73 4.98 5.56 19.44; Cl74 4.60 4.04 14.89"}, "notes_on_the_results": {"doubts": ["The layer is crowded, with a Cl of the reacting atom 3.05 Å from another atom's, and the energies include that strain or its relief.", "By the path's end, Si46–Cl74 parted too. The equation doesn't show that, and the energies include it.", "In the saddle the total moment doesn't fit the number of electrons, since levels are partly filled over the k-points. That is no true spin state of one reacting site.", "In the surface before the step Cl74 lies 2.2 Å under Si46, where it may not get directly from the gas.", "The single point of the saddle has a force of 0.40 eV/Å, where the run that made its structure had 0.02.", "The program warned of the electronic state or energy of the saddle (changed spin)."]}, "run_times": ["search for the lowest product with the learned potential PET-MAD and D3(BJ), 2 runs (74 atoms): 133 to 251 s each on 16 vCPUs (AMD EPYC).", "r²SCAN+rVV10 relaxation, with the learned potential PET-MAD choosing the steps, 11 runs (71 to 74 atoms): 22 to 284 s each on 16 vCPUs (AMD EPYC, Intel Xeon).", "r²SCAN+rVV10 single point, with a search for lower electronic states, 15 runs (71 to 74 atoms): 39 to 592 s each on 16 vCPUs (AMD EPYC, Intel Xeon).", "r²SCAN+rVV10 relaxation of a molecule in the DFT code, with the learned potential PET-MAD choosing the steps, 2 runs (2 to 3 atoms): 10 to 16 s each on 8 vCPUs (AMD EPYC).", "r²SCAN+rVV10 single point of a molecule in the DFT code, with a search for lower electronic states, 2 runs (2 to 3 atoms): 13 to 22 s each on 8 vCPUs (AMD EPYC).", "relaxations with the learned potential PET-MAD and D3(BJ) (74 atoms): 126 s on 8 vCPUs (AMD EPYC).", "search for the step's paths with the learned potential PET-MAD and D3(BJ) (74 atoms): 371 s on 16 vCPUs (AMD EPYC).", "starts for a second search with the learned potential PET-MAD and D3(BJ) (74 atoms): 179 s on 8 vCPUs (AMD EPYC).", "searches for saddles and their ends with a learned potential, and not DFT (74 atoms): 15 s on one shared H100.", "single points on a second search's paths with the learned potential PET-MAD and D3(BJ) (74 atoms): 48 s on 4 vCPUs (AMD EPYC).", "r²SCAN+rVV10 search for saddles and their ends in the DFT code, with the learned potential PET-MAD choosing the steps (74 atoms): 2,041 s on 16 vCPUs (AMD EPYC).", "first guesses at the step's saddles with the learned potential PET-MAD and D3(BJ) (74 atoms): 163 s on 16 vCPUs (AMD EPYC).", "relaxations with a learned potential, and not DFT (71 atoms): 4 s on one shared H100.", "checks of the proposed structures with the learned potential PET-MAD and D3(BJ) (74 atoms): 27 s on 8 vCPUs (Intel Xeon).", "rev-vdW-DF2 single point of a molecule in the DFT code, with a search for lower electronic states (3 atoms): 18 s on 8 vCPUs (AMD EPYC 9755).", "RPBE single point of a molecule in the DFT code, with a search for lower electronic states (3 atoms): 15 s on 8 vCPUs (AMD EPYC 9755).", "HSE06-D3(BJ) single point of a molecule in the DFT code, with a search for lower electronic states (3 atoms): 15 s on 8 vCPUs (AMD EPYC 9755).", "rev-vdW-DF2 single point, with a search for lower electronic states (74 atoms): 34 s on 16 vCPUs (AMD EPYC).", "RPBE single point, with a search for lower electronic states (74 atoms): 24 s on 16 vCPUs (AMD EPYC).", "HSE06-D3(BJ) single point, with a search for lower electronic states (74 atoms): 16 s on one H100.", "rev-vdW-DF2 single points on 3 structures in the DFT code, with a search for lower electronic states (74 atoms): 374 s on 16 vCPUs (Intel Xeon).", "RPBE single points on 3 structures in the DFT code, with a search for lower electronic states (74 atoms): 396 s on 16 vCPUs (Intel Xeon 6975P-C).", "HSE06-D3(BJ) single points on 3 structures in the DFT code, with a search for lower electronic states (74 atoms): 49 s on one H100.", "r²SCAN+rVV10 force constants by finite differences in the DFT code, 4 runs (71 to 74 atoms): 688 to 2,005 s each on 16 vCPUs (AMD EPYC, Intel Xeon, Intel Xeon 6975P-C).", "r²SCAN+rVV10 force constants by finite differences in the DFT code (3 atoms): 61 s on 8 vCPUs (AMD EPYC 9755)."]}